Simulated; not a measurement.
{"series": "Wurtzites with 2 Lu on cation sites, in a cell of 48 formula units, stress-free", "what_changes": "the host", "about": "These values are gathered from the members' own records, and the series may have further members that aren't given here. A pair of members is compared in the methods that have both. The methods disagree on it if two put it in opposite orders, each by more than any stated margin, and it's otherwise too close to tell if one is within that margin. Signs are counted likewise. A percentage is null where the mean size is within the margin. Agreement between methods doesn't show that they're right.", "quantities": [{"quantity": "the rock salt phase's energy over the wurtzite phase's, in meV per formula unit", "methods_and_checks": ["DFT, from structures that the learned potential PET-MAD proposed. Each semilocal functional has its own relaxations, and any other method is a single point on those of r²SCAN+rVV10. Rock salt's cations are always quasi-random. The nearest checks against measurements follow, for r²SCAN+rVV10. The dopant's share past which rock salt is lower than wurtzite, against where it first appears in films: 33% off on 4 values (mark 25%). This missed our marks. It's 49% against 35 to 40% in AlScN, 37% against 58% in ZnMgO, and 19% against 30% in AlCrN."], "members": [{"member": "AlN", "r²SCAN+rVV10": 312.2, "r²SCAN": 354.5, "PBEsol": 217.9, "LDA": 204.6, "HSE06": 305.9}, {"member": "GaN", "r²SCAN+rVV10": 818.7, "r²SCAN": 874.7, "PBEsol": 786.2, "LDA": 803.4, "HSE06": 883.7}, {"member": "Al0.75Sc0.25N", "r²SCAN+rVV10": 171.3, "r²SCAN": 216.8, "PBEsol": 88.5, "LDA": 68.3, "HSE06": 179.3}, {"member": "Al0.67Sc0.33N", "r²SCAN+rVV10": 112.5, "r²SCAN": 158.5, "PBEsol": 39.0, "LDA": 17.1, "HSE06": 124.8}, {"member": "Al0.83Sc0.17N", "r²SCAN+rVV10": 224.1, "r²SCAN": 268.6, "PBEsol": 136.2, "LDA": 118.7, "HSE06": 226.7}, {"member": "Ga0.75Sc0.25N", "r²SCAN+rVV10": 432.8, "r²SCAN": 489.3, "PBEsol": 407.0, "LDA": 402.4, "HSE06": 497.7}], "agreement": {"margin": 2.0, "all methods": {"on_each_member's_sign": {"agree": 6, "disagree": 0}, "on_each_pair's_order": {"agree": 15, "disagree": 0}}, "r²SCAN against r²SCAN+rVV10": {"on_each_member's_sign": {"agree": 6, "disagree": 0}, "on_each_pair's_order": {"agree": 15, "disagree": 0}, "mean_difference": 48.5, "mean_absolute_difference_as_percent_of_the_mean_size": 14.0, "mean_absolute_difference_in_changes_between_members_as_percent_of_their_mean_size": 2.4}, "PBEsol against r²SCAN+rVV10": {"on_each_member's_sign": {"agree": 6, "disagree": 0}, "on_each_pair's_order": {"agree": 15, "disagree": 0}, "mean_difference": -66.1, "mean_absolute_difference_as_percent_of_the_mean_size": 19.2, "mean_absolute_difference_in_changes_between_members_as_percent_of_their_mean_size": 11.8}, "LDA against r²SCAN+rVV10": {"on_each_member's_sign": {"agree": 6, "disagree": 0}, "on_each_pair's_order": {"agree": 15, "disagree": 0}, "mean_difference": -76.2, "mean_absolute_difference_as_percent_of_the_mean_size": 22.1, "mean_absolute_difference_in_changes_between_members_as_percent_of_their_mean_size": 15.8}, "HSE06 against r²SCAN+rVV10": {"on_each_member's_sign": {"agree": 6, "disagree": 0}, "on_each_pair's_order": {"agree": 15, "disagree": 0}, "mean_difference": 24.4, "mean_absolute_difference_as_percent_of_the_mean_size": 7.7, "mean_absolute_difference_in_changes_between_members_as_percent_of_their_mean_size": 12.4}}}, {"quantity": "the wurtzite phase's gap, in eV", "methods_and_checks": ["DFT, from structures that the learned potential PET-MAD proposed. Each semilocal functional has its own relaxations, and any other method is a single point on those of r²SCAN+rVV10. The gap counts a defect's level. The nearest checks against measurements follow. The HSE06 gap, against AlScN, AlBN, AlYN and ZnMgO films: 12% off on 13 values (mark 10%); the changes are 39% off; 7 of 8 go the right way. This missed our marks."], "members": [{"member": "AlN", "r²SCAN+rVV10": 4.73, "r²SCAN": 4.74, "PBEsol": 3.98, "LDA": 4.27, "HSE06": 5.46}, {"member": "GaN", "r²SCAN+rVV10": 2.41, "r²SCAN": 2.4, "PBEsol": 1.94, "LDA": 2.17, "HSE06": 3.29}, {"member": "Al0.75Sc0.25N", "r²SCAN+rVV10": 3.86, "r²SCAN": 3.89, "PBEsol": 3.38, "LDA": 3.35, "HSE06": 4.76}, {"member": "Al0.67Sc0.33N", "r²SCAN+rVV10": 3.68, "r²SCAN": 3.72, "PBEsol": 3.18, "LDA": 3.11, "HSE06": 4.54}, {"member": "Al0.83Sc0.17N", "r²SCAN+rVV10": 4.18, "r²SCAN": 4.2, "PBEsol": 3.68, "LDA": 3.68, "HSE06": 5.06}, {"member": "Ga0.75Sc0.25N", "r²SCAN+rVV10": 2.82, "r²SCAN": 2.83, "PBEsol": 2.38, "LDA": 2.58, "HSE06": 3.64}], "agreement": {"margin": 0.03, "all methods": {"on_each_member's_sign": {"agree": 6, "disagree": 0}, "on_each_pair's_order": {"agree": 15, "disagree": 0}}, "r²SCAN against r²SCAN+rVV10": {"on_each_member's_sign": {"agree": 6, "disagree": 0}, "on_each_pair's_order": {"agree": 15, "disagree": 0}, "mean_difference": 0.0167, "mean_absolute_difference_as_percent_of_the_mean_size": 0.6, "mean_absolute_difference_in_changes_between_members_as_percent_of_their_mean_size": 2.0}, "PBEsol against r²SCAN+rVV10": {"on_each_member's_sign": {"agree": 6, "disagree": 0}, "on_each_pair's_order": {"agree": 15, "disagree": 0}, "mean_difference": -0.523, "mean_absolute_difference_as_percent_of_the_mean_size": 14.5, "mean_absolute_difference_in_changes_between_members_as_percent_of_their_mean_size": 10.5}, "LDA against r²SCAN+rVV10": {"on_each_member's_sign": {"agree": 6, "disagree": 0}, "on_each_pair's_order": {"agree": 15, "disagree": 0}, "mean_difference": -0.42, "mean_absolute_difference_as_percent_of_the_mean_size": 11.6, "mean_absolute_difference_in_changes_between_members_as_percent_of_their_mean_size": 15.8}, "HSE06 against r²SCAN+rVV10": {"on_each_member's_sign": {"agree": 6, "disagree": 0}, "on_each_pair's_order": {"agree": 15, "disagree": 0}, "mean_difference": 0.845, "mean_absolute_difference_as_percent_of_the_mean_size": 23.4, "mean_absolute_difference_in_changes_between_members_as_percent_of_their_mean_size": 6.6}}}, {"quantity": "the barrier to uniform reversal by the layered hexagonal structure, in meV per formula unit", "methods_and_checks": ["DFT, from structures that the learned potential PET-MAD proposed. Each semilocal functional has its own relaxations, and any other method is a single point on those of r²SCAN+rVV10. A barrier is its top over the starting state, so it leaves out the larger climb from any lower structure on the way. Barriers have no measured values. The nearest checks against measurements follow, for r²SCAN+rVV10. The steepest slope of a uniform reversal's energy against its polarisation, in stress-free cells, against alloy films' coercive fields: 4.0 times as large on 9 values (mark 50%). This missed our marks. In clamped AlScN it's 6 times. Films switch by nuclei and moving walls. That slope's relative changes, against those of coercive fields: the changes are 39% off; 12 of 14 go the right way. This met our marks."], "members": [{"member": "AlN", "r²SCAN+rVV10": 217.5, "r²SCAN": 226.4, "PBEsol": 183.8, "LDA": 182.7, "HSE06": 215.6}, {"member": "GaN", "r²SCAN+rVV10": 454.3, "r²SCAN": 460.6, "PBEsol": 432.1, "LDA": 448.7, "HSE06": 455.7}, {"member": "Al0.75Sc0.25N", "r²SCAN+rVV10": 120.9, "r²SCAN": 130.7, "PBEsol": 86.3, "LDA": 80.6, "HSE06": 119.5}, {"member": "Al0.67Sc0.33N", "r²SCAN+rVV10": 79.8, "r²SCAN": 89.3, "PBEsol": 50.5, "LDA": 43.9, "HSE06": 79.6}, {"member": "Al0.83Sc0.17N", "r²SCAN+rVV10": 151.6, "r²SCAN": 161.5, "PBEsol": 115.4, "LDA": 110.7, "HSE06": 149.5}, {"member": "Ga0.75Sc0.25N", "r²SCAN+rVV10": 240.2, "r²SCAN": 251.1, "PBEsol": 219.9, "LDA": 222.3, "HSE06": 249.0}], "agreement": {"margin": 2.0, "all methods": {"on_each_member's_sign": {"agree": 6, "disagree": 0}, "on_each_pair's_order": {"agree": 15, "disagree": 0}}, "r²SCAN against r²SCAN+rVV10": {"on_each_member's_sign": {"agree": 6, "disagree": 0}, "on_each_pair's_order": {"agree": 15, "disagree": 0}, "mean_difference": 9.22, "mean_absolute_difference_as_percent_of_the_mean_size": 4.4, "mean_absolute_difference_in_changes_between_members_as_percent_of_their_mean_size": 1.1}, "PBEsol against r²SCAN+rVV10": {"on_each_member's_sign": {"agree": 6, "disagree": 0}, "on_each_pair's_order": {"agree": 15, "disagree": 0}, "mean_difference": -29.4, "mean_absolute_difference_as_percent_of_the_mean_size": 13.9, "mean_absolute_difference_in_changes_between_members_as_percent_of_their_mean_size": 5.3}, "LDA against r²SCAN+rVV10": {"on_each_member's_sign": {"agree": 6, "disagree": 0}, "on_each_pair's_order": {"agree": 15, "disagree": 0}, "mean_difference": -29.2, "mean_absolute_difference_as_percent_of_the_mean_size": 13.9, "mean_absolute_difference_in_changes_between_members_as_percent_of_their_mean_size": 10.7}, "HSE06 against r²SCAN+rVV10": {"on_each_member's_sign": {"agree": 6, "disagree": 0}, "on_each_pair's_order": {"agree": 15, "disagree": 0}, "mean_difference": 0.767, "mean_absolute_difference_as_percent_of_the_mean_size": 1.2, "mean_absolute_difference_in_changes_between_members_as_percent_of_their_mean_size": 2.9}}}, {"quantity": "the barrier on the lowest free path found, in meV per formula unit", "methods_and_checks": ["DFT, from structures that the learned potential PET-MAD proposed. Each semilocal functional has its own relaxations, and any other method is a single point on those of r²SCAN+rVV10. A barrier is its top over the starting state, so it leaves out the larger climb from any lower structure on the way. On a free path the rows of atoms needn't reverse in step, so its barrier depends on the cell's size. The main method is r²SCAN+rVV10. The other methods have only the saddle that is highest in the main one. Barriers have no measured values. The nearest checks against measurements follow, for r²SCAN+rVV10. The steepest slope of a uniform reversal's energy against its polarisation, in stress-free cells, against alloy films' coercive fields: 4.0 times as large on 9 values (mark 50%). This missed our marks. In clamped AlScN it's 6 times. Films switch by nuclei and moving walls. That slope's relative changes, against those of coercive fields: the changes are 39% off; 12 of 14 go the right way. This met our marks."], "members": [{"member": "AlN", "r²SCAN+rVV10": 86.0, "r²SCAN": 82.3, "PBEsol": 84.3, "LDA": 87.7, "HSE06": 82.5}, {"member": "GaN", "r²SCAN+rVV10": 114.9, "r²SCAN": 108.6, "PBEsol": 107.6, "LDA": 115.2, "HSE06": 104.8}, {"member": "Al0.75Sc0.25N", "r²SCAN+rVV10": 71.6, "r²SCAN": 69.0, "PBEsol": 67.6, "LDA": 70.0, "HSE06": 67.7}, {"member": "Al0.67Sc0.33N", "note": "Its own record lists a doubt. In LDA no saddle was found near the free path's top, so it has no value there.", "r²SCAN+rVV10": 62.3, "r²SCAN": 60.0, "HSE06": 59.4}, {"member": "Al0.83Sc0.17N", "r²SCAN+rVV10": 74.4, "r²SCAN": 71.7, "PBEsol": 71.6, "LDA": 74.2, "HSE06": 70.8}, {"member": "Ga0.75Sc0.25N", "r²SCAN+rVV10": 88.5, "r²SCAN": 83.8, "PBEsol": 82.1, "LDA": 87.8, "HSE06": 80.4}]}, {"quantity": "the polarisation that reverses by the layered hexagonal structure, in μC/cm²", "methods_and_checks": ["DFT, from structures that the learned potential PET-MAD proposed. Each semilocal functional has its own relaxations, and any other method is a single point on those of r²SCAN+rVV10. The nearest checks against measurements follow, for r²SCAN+rVV10. The polarisation, against the remanent one of AlScN, AlBN, AlYN, AlGdN, GaScN and ZnMgO films: 7% off on 15 values (mark 10%); the changes are 37% off; 6 of 6 go the right way. This met our marks."], "members": [{"member": "AlN", "r²SCAN+rVV10": 132.0, "r²SCAN": 131.8, "PBEsol": 130.9, "LDA": 133.0}, {"member": "GaN", "r²SCAN+rVV10": 131.8, "r²SCAN": 131.1, "PBEsol": 131.4, "LDA": 134.2}, {"member": "Al0.75Sc0.25N", "r²SCAN+rVV10": 114.1, "r²SCAN": 114.4, "PBEsol": 112.6, "LDA": 113.5}, {"member": "Al0.67Sc0.33N", "r²SCAN+rVV10": 105.9, "r²SCAN": 107.0, "PBEsol": 103.5, "LDA": 103.2}, {"member": "Al0.83Sc0.17N", "r²SCAN+rVV10": 120.9, "r²SCAN": 121.0, "PBEsol": 119.7, "LDA": 121.1}, {"member": "Ga0.75Sc0.25N", "r²SCAN+rVV10": 118.2, "r²SCAN": 118.1, "PBEsol": 118.4, "LDA": 120.4}], "agreement": {"margin": 0.3, "all methods": {"on_each_member's_sign": {"agree": 6, "disagree": 0}, "on_each_pair's_order": {"agree": 14, "disagree": 1}}, "r²SCAN against r²SCAN+rVV10": {"on_each_member's_sign": {"agree": 6, "disagree": 0}, "on_each_pair's_order": {"agree": 14, "disagree": 0, "too_close_to_tell": 1}, "mean_difference": 0.0833, "mean_absolute_difference_as_percent_of_the_mean_size": 0.3, "mean_absolute_difference_in_changes_between_members_as_percent_of_their_mean_size": 5.7}, "PBEsol against r²SCAN+rVV10": {"on_each_member's_sign": {"agree": 6, "disagree": 0}, "on_each_pair's_order": {"agree": 14, "disagree": 0, "too_close_to_tell": 1}, "mean_difference": -1.07, "mean_absolute_difference_as_percent_of_the_mean_size": 0.9, "mean_absolute_difference_in_changes_between_members_as_percent_of_their_mean_size": 8.8}, "LDA against r²SCAN+rVV10": {"on_each_member's_sign": {"agree": 6, "disagree": 0}, "on_each_pair's_order": {"agree": 14, "disagree": 0, "too_close_to_tell": 1}, "mean_difference": 0.417, "mean_absolute_difference_as_percent_of_the_mean_size": 1.3, "mean_absolute_difference_in_changes_between_members_as_percent_of_their_mean_size": 18.6}}}]}